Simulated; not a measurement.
{"film": "Ni2Si", "face": "δ-Ni₂Si(100)", "precursor": "Ni(iPr-dad)2", "co_reactants": ["SiH4", "H2"], "abbreviations": {"iPr-dad": "1,4-diisopropyl-1,4-diazabutadiene, C8H16N2"}, "about": "A calculated cycle of thermal atomic layer deposition (ALD), in growth on one face of the film itself, so it says nothing of nucleation on another material. Its values are calculated, and use a measurement only where they say so. The precursor and the process may never have been tried, and volatility wasn't calculated. * marks an adsorbed species, (g) a gas and (s) a solid. Formulas show which atoms are joined, and no multiple bonds.", "caveat": "In rev-vdW-DF2's tests of this slab with Cl, CO and an adatom, a finer k-mesh than the energies' moved an energy of adsorption by up to 0.007 eV (0.5%), a wider cell (where the site was the same) by 0.009 eV (0.7%), and more held layers by 0.07 eV (5.0%), where the percentages are of those energies' mean size. The film is taken to be this form of the crystal, though it may grow in another, or be amorphous.", "series": ["Thermal ALD on δ-Ni₂Si(100) with SiH4 and then H2, in which the metal's precursor changes", "Thermal ALD on δ-Ni₂Si(100) from Ni(iPr-dad)2, in which the co-reactant changes", "Thermal ALD from Ni(iPr-dad)2 and SiH4 and then H2, in which the film or its face changes"], "conditions": "Ni(iPr-dad)2 at 10 Pa for 2 s, then SiH4 at 100 Pa for 10 s, then H2 at 100 Pa for 10 s, each followed by 5 s in vacuum.", "method": {"slab": "The slab was cut from the crystal at rev-vdW-DF2's lattice (a = 5.016, b = 3.715, c = 7.040 Å), and is 6.9 Å thick, with its lowest 44% of atoms held and Ni outermost. In rev-vdW-DF2 it had the lowest surface energy, by only 1 to 3%, of 57 endings of 9 low-index faces that aren't polar, each in its smallest cell, at chemical potentials midway between those of the film's equilibria with its two neighbouring solids.", "dft": "Plane-wave PAW DFT in our DFT code. Each adsorbed fragment and each step was calculated alone on a slab about 11 to 14 Å wide. Learned potentials proposed poses and paths, and rev-vdW-DF2 gave the structures and the adsorbates' harmonic vibrations. r²SCAN+rVV10, optB88-vdW and RPBE are single points on those. optB88-vdW is close kin to rev-vdW-DF2, so their agreement shows little. RPBE has no dispersion, and can leave a molecule unbound on those structures, which acts as a false barrier to its landing, so its kinetics means little for bulky precursors.", "network": "The steps were listed by rule: the loss of each ligand, the scissions of small fragments, chosen transfers of H and of ligands, and the ways to volatile products. A step outside that list may be faster. A metal complex or silane that any of our cycles doses is taken only in the pose in which it lands, even where a step makes it on the face. Some have a form that is lower by 0.2 to about 2 eV, so such a step can be far too slow. A larger ligand breaks down only by the one or two routes that a rough search with the learned potential PET-MAD found easiest, and takes H in one order. That choice matters: for one Ru precursor, adding other cycles' carbon fragments cut the growth 7 to 600 times, and the precursor's own deposition thousands of times.", "rates": "Harmonic transition-state theory, on the adsorbates' own modes less a saddle's lowest, with those under 50 cm⁻¹ raised to that, and ideal gases with their full entropy. There's no tunnelling, and equivalent paths count once. Diffusion and a molecule's landing in its adsorbed state are assumed to have no barrier. An atom joins or leaves a solid, with no barrier, as a bare adatom. On a flat face a lone one usually lies well above the solid, so the last ligand may leave more easily at a real step or island. A metal atom can also do so with one of the face's O, as at a kink, and in a further run with one halogen. Either can give etching, which may or may not be real. Where DFT's layers of a compound film's own elements, or of Al or Zn, gather into islands, atoms also pass straight between those and the solids, which can speed etching as well as growth, though a step's values are a lone adatom's. Other atoms first have to leave theirs.", "simulation": "Our own mean-field rate equations, with 15 sites a nm² and nothing fitted to measurements, ran from the clean face for up to 100 cycles. Residues can go on building up for thousands, so even a growth that isn't marked as still changing may later fall, or stop. By-products never return, one with a metal, Si or B but no C or H leaves no faster than its vapour pressure in that functional allows (where it isn't also a reactant, and the calculated solids and 100 Pa of O2 can make it up; RPBE's is often many powers of ten above the others', and can give false etching), and the face keeps its structure. In a cycle, residues stay on top and block the face, and a solid that their chemical potentials favour is only noted. The precursor was also run by itself, on the steps that all its cycles on this face share, and once more with its metal's carbides, nitrides, oxides and phosphides free to grow and one atomic layer of the film within reach. Any carbon of its own can also become graphite, with no barrier, in a third such run, and in no other. In those three its own O, and its N except on a nitride, are crowded as its other fragments are. No other solid has a surface of its own, so the model can miss the growth of an oxide that ends a real window. The cycles ended sooner only where they repeated exactly, or were very slow to integrate. Any others are marked as still changing if their deposit varied by over 5% plus 0.005 atoms a nm² in the last 30, unless they swing. A swing's mean can depend on the time steps. The metal and each calculated compound of the film's two elements can grow, with no barrier to nucleation or to mixing, though a bare metal atom reaches a compound only through its pure solid, and one atomic layer of the earlier film can react in each cycle, or in the whole of a reactant's run by itself. Many windows rest on that depth. Si or B that nothing takes up stays adsorbed, so its dose limits itself by assumption. Bare foreign adatoms that are under 1e-20 a site name no solid, unless the face also holds islands of them, or bare carbon chains.", "crowding": "A fragment's binding weakens as in DFT's layers of it, or of one with the same two or more atoms other than H, and steeply beyond the densest, which a small cell can make too sharp for a large ligand. Any other, and NH3, is raised by the layer's spreading pressure times its van der Waals footprint, and if it's volatile by at most its binding. Any attraction in DFT's layers is left out, unless single atoms gather into islands. A gas with a calculated vapour pressure counts as volatile above 1e-4 Pa, a sharp switch that can itself start or stop the growth. Only this cycle's own layers lend their curves, so another cycle on this face may crowd the same fragment differently. A molecule that may lie on top of the layer takes almost no room, so one that evaporates slowly can pile up past a layer. A metal complex's saddle is raised as its reactants are, and any other by the mean of its two sides. There are no hydrogen bonds between unlike species, so NH3 and H2O are hindered too much. In 5678 of our rev-vdW-DF2 calculations of a fragment or a saddle in a layer of another, made after this rule was chosen, the mean rise was 0.52 eV, and 0.80 eV by this rule, whose mean error was 0.50 eV (77% of the rises' mean size). 40% of those layers were of O, CO, Cl or F, and 75% on pure metals. A full layer can jam, since a step's products need their whole size in it, which can give a false lack of growth. Growth can be very sensitive to those sizes: making one residue 7% smaller cut one cycle's a hundredfold, and giving fragments that differ only in H their own sizes, in place of one, moved some onsets by over 200 K, in several functionals alike. The model also assumes that H crowds only H, that bare metal atoms crowd only each other, that a co-reactant's own O, N, halogen, Si, B, Al or Zn species crowd only each other (but for O beside a halide or oxide precursor), and that all the rest crowd each other. In DFT's layers those groups do crowd each other. The assumption stands in for a real layer's defects and for reactions on top of it, so the groups' amounts can add up to more than a real face holds. One further run has a single group. Where a layer was calculated in two cells, and its lone fragment binds more strongly in the wider one than in the narrower, that gain is left out, as is any smaller repulsion."}, "checks_against_measurements": ["This model missed our pass mark against published processes (70% of each outcome right, and temperatures within 50 K, better than guessing their median and 75% in order). So did an earlier version, whose cases guided its changes. It ran at its own doses, on flat faces, and is fitted to no case, but wasn't built blind to any. Growth counted, self-limited or not, at any temperature that the paper tried, unless one foreign solid stayed favoured. The figures are rev-vdW-DF2's. Its new cases are too few for a pass. Of 6 processes that grew the metal, it grew it in 3, but all of those are just old cases with one more dose. In 6 that grew an oxide or a nitride, it grew no metal, but nothing else either. For 7 precursors, its temperatures of decomposition were a mean 219 K from the published ones (42% of the absolute temperature; +162 K with its sign), or 120 K (23%; +40 K) if their carbon can become graphite, against 85 K for guessing their median. Many of the published ones are only upper bounds, and one is disputed. On the old cases, which are no test of the changes, it grew the metal in 19 of the 24 that did (RPBE in 4, and rev-vdW-DF2 in 2 if every adsorbate crowds every other), and wrongly in 3 of the 11 that didn't. It was off by 78 K (16%; +58 K) in 18 lowest reported temperatures of growth, against 47 K for guessing, and by 267 K (50%; +255 K) in 8 of decomposition, or 126 K (24%; +37 K) with graphite, against 86 K. Temperatures outside 50 to 650 °C count as those ends, and without graphite 9 of the 15 precursors didn't decompose below 650 °C. Most of the processes that grew the metal burn the ligands of Ru, Rh or Ir, and none confirms the model's growth from a chloride, or of a silicide or an aluminide.", "Against the tabulated enthalpies of 26 whole reactions of 12 precursors (halides, carbonyls and RuO₄), for each molecule of precursor, the mean absolute error was 1.57 eV (47% of the mean size) in rev-vdW-DF2, 1.59 (47%) in r²SCAN+rVV10, 1.94 (57%) in optB88-vdW and 1.76 (52%) in RPBE. Every one was too far uphill in every method, so the methods' spread doesn't show this error. VASP repeated three of them in all but RPBE, and was a further 0.05 to 0.36 eV uphill (2% to 13% of the error). In rev-vdW-DF2, 93 differences between them of over 0.3 eV (5.1 on average) were 15% off, and 95% had the right sign. So rev-vdW-DF2 missed our pass mark (0.5 eV and 15%). For 3 that burn two precursors' ligands, the mean absolute error was 5.53 eV (8.9% of the mean size) in rev-vdW-DF2, 4.46 (7.1%) in r²SCAN+rVV10, 5.67 (9.1%) in optB88-vdW and 4.88 (7.8%) in RPBE. So rev-vdW-DF2 missed our pass mark (the same).", "Against 15 barriers of small molecules on Ru, Rh, Ir and NiAl, derived from measurements (three are those of functionals that match molecular beams, one of them RPBE), the mean absolute error was 0.41 eV (46% of the mean size) in rev-vdW-DF2, 0.50 (55%) in r²SCAN+rVV10, 0.35 (39%) in optB88-vdW and 0.16 (18%) in RPBE. On average rev-vdW-DF2 put the 7 from the gas 0.56 eV (77%) too low, the 5 splittings on the surface 0.29 eV (31%) too low and the 3 recombinations 0.28 eV (22%) too high. In rev-vdW-DF2, 29 differences between them of over 0.2 eV (0.87 on average) were 58% off, and 86% had the right sign. So rev-vdW-DF2 missed our pass mark (0.2 eV and 25%, with differences under 50% off and 85% right in sign). RPBE met it. Trends between faces are barely tested. No measured case had a halogen, a precursor or a large ligand, or was on Mo or a silicide.", "Against 9 binding energies of H, O and small molecules on Ru, Rh and Ir, derived from measurements, the mean absolute error was 0.33 eV (29% of the mean size) in rev-vdW-DF2, 0.49 (43%) in r²SCAN+rVV10, 0.33 (29%) in optB88-vdW and 0.29 (25%) in RPBE. In rev-vdW-DF2, all of them were too strong. RPBE's error is mostly that of NH₃ and two alkanes, which it binds too weakly or not at all. In rev-vdW-DF2, 7 differences between them of over 0.2 eV (0.61 on average) were 25% off, and 100% had the right sign. So rev-vdW-DF2 missed our pass mark (0.2 eV and 25%, with differences under 50% off and 85% right in sign). Trends between faces are barely tested. No measured case had a halogen, a precursor or a large ligand, or was on Mo or a compound."], "this_network": {"fragments": 70, "steps": {"with a saddle": 97, "left out for want of a value": 1}, "layers": 16, "left_out": ["Ni(CH3CH(CH2)NCHCHNCH(CH3)CH3)* → Ni* + CH3CH(CH2)NCHCHNCH(CH3)CH3*"]}, "how_steps_are_given": "Each functional's list is the reaction energy and the barrier (electronic, in eV), and log10 of the rate constant per second at 200, 300 and 400 °C. All are for the bare face, and count from reactants that lie apart, so crowding changes them. A rate is the constant times each reactant's coverage, and a landing's is for one site at its dose's pressure. The bonds and the prefactor are rev-vdW-DF2's, and the prefactor goes with the electronic barrier at 300 °C. The lists of fastest steps rank only scissions, chosen transfers and desorption, and not additions or most other reverse steps, which may be faster.", "cycle": {"simulation": "rev-vdW-DF2's at 300 °C", "outcome": "self-limited growth, off the film's composition", "its last cycle's balance for each Ni atom, to two figures, without traces but with side reactions, which an endless supply of gas can make huge": "Ni(iPr-dad)2(g) + 2 SiH4(g) → NiSi2(s) + 0.41 iPr-dad(g) + 1.5 CH3CHCH2(g) + 1.4 CH2CCH2(g) + 0.42 C2H4(g) + 3.2 HCN(g) + 7 H2(g)", "route": "One closed route along that cycle's net flows, for one unit of NiSi2. Others run beside it, so its net reaction needn't be the balance. On balance this route takes up no H2.", "net": {"reaction": "Ni(iPr-dad)2(g) + 2 SiH4(g) → NiSi2(s) + iPr-dad(g) + CH3CHCH2(g) + CH2CCH2(g) + 2 HCN(g) + 6 H2(g)", "electronic energy, and free energy at 200, 300 and 400 °C with each gas at 1 bar, in eV": {"rev-vdW-DF2": [5.06, -1.52, -2.7, -3.89], "r²SCAN+rVV10": [5.63, -0.96, -2.14, -3.32], "optB88-vdW": [5.3, -1.29, -2.46, -3.65], "RPBE": [3.42, -3.16, -4.34, -5.53]}, "agreement": "The functionals agree on the sign at 300 °C, where they differ by up to 2.20 eV, or 76% of its mean size.", "by_other_methods": {"about": "Enthalpy at 298 K, partly from measurement. The gases and the solid's free atoms are in each method, in Gaussians, with rev-vdW-DF2's vibrations. The atoms condense by their elements' measured enthalpies of sublimation (CRC Handbook, 2000), and a compound forms from its elements in rev-vdW-DF2. It has no spin–orbit coupling, whose lowering of a heavy atom would put deposition further downhill. No rate or simulation uses it. Against the tabulated enthalpies of 12 reductions of gaseous halides and oxides by H₂, the mean absolute error was 0.46 eV (20% of the mean size) in ωB97M-V, 0.55 (23%) in ωB97M(2) and 0.35 (15%) in CCSD(T). So ωB97M-V missed our pass mark (0.5 eV and 15%). On the 26 reactions by which the slabs' methods were checked, the mean absolute error was 0.72 eV (21% of the mean size) in ωB97M-V, 0.85 (25%) in ωB97M(2) and 0.32 (9.4%) in CCSD(T). On the 3 that burn ligands, the mean absolute error was 1.68 eV (2.7% of the mean size) in ωB97M-V, 1.68 (2.7%) in ωB97M(2) and 0.32 (2.1%) in CCSD(T) (on the 1 that gave a value). No scored case had Rh or Ir. The double hybrid ωB97M(2) can break down on Ni and Co complexes: it gives 4.0 eV for Ni(CO)4 → Ni + 4 CO, over twice CCSD(T)'s 1.9. No scored case had Co.", "enthalpy_at_25_°C_eV": {"ωB97M-V": 3.61, "ωB97M(2)": 3.94}}}, "doses": [{"dose": "Ni(iPr-dad)2", "sum": "NiSi2(s) + Ni(iPr-dad)2(g) → 2 NiSi(s) + iPr-dad(g) + CH3CHCH2(g) + CH2CCH2(g) + 2 HCN(g) + 2 H2(g)", "steps": [{"step": "Ni(iPr-dad)2(g) → Ni(iPr-dad)2*", "rev-vdW-DF2": [-2.17, 0.0, 3.6, 3.6, 3.6], "r²SCAN+rVV10": [-2.9, 0.0, 3.6, 3.6, 3.6], "optB88-vdW": [-2.31, 0.0, 3.6, 3.6, 3.6], "RPBE": [0.31, 0.31, -6.8, -6.2, -5.7]}, {"step": "Ni(iPr-dad)2* → Ni(CH3CH(CH2)NCHCHNCH(CH3)CH3)(iPr-dad)* + H*", "rev-vdW-DF2": [-0.94, 0.95, 3.3, 4.9, 6.1], "r²SCAN+rVV10": [-0.75, 1.05, 2.3, 4.1, 5.4], "optB88-vdW": [-0.8, 1.01, 2.7, 4.4, 5.7], "RPBE": [-0.04, 0.89, 4.0, 5.5, 6.6], "bonds_at_the_saddle": "C–H 1.73 Å", "log10_prefactor": 13.3}, {"step": "Ni(CH3CH(CH2)NCHCHNCH(CH3)CH3)(iPr-dad)* → Ni(iPr-dad)* + CH3CH(CH2)NCHCHNCH(CH3)CH3*", "rev-vdW-DF2": [-0.7, 0.34, 10.0, 10.7, 11.2], "r²SCAN+rVV10": [-0.8, 0.44, 9.0, 9.8, 10.4], "optB88-vdW": [-0.5, 0.32, 10.3, 10.9, 11.4], "RPBE": [-0.93, 0.1, 12.6, 12.8, 13.0], "bonds_at_the_saddle": "Ni–N 3.01 Å", "log10_prefactor": 13.7}, {"step": "Ni(iPr-dad)* → Ni* + iPr-dad*", "rev-vdW-DF2": [0.12, 0.51, 7.6, 8.6, 9.3], "r²SCAN+rVV10": [0.15, 0.66, 6.0, 7.3, 8.2], "optB88-vdW": [0.07, 0.36, 9.1, 9.8, 10.3], "RPBE": [0.19, 0.19, 10.8, 11.2, 11.5], "bonds_at_the_saddle": "Ni–C 2.92 Å", "log10_prefactor": 13.0}, {"step": "CH3CH(CH2)NCHCHNCH(CH3)CH3* → CH3CH(CH3)NCHCHNC(CH2)CH3* + H*", "rev-vdW-DF2": [-0.37, 0.68, 6.7, 7.7, 8.4], "r²SCAN+rVV10": [-0.46, 0.56, 7.9, 8.7, 9.3], "optB88-vdW": [-0.23, 0.88, 4.6, 6.0, 6.9], "RPBE": [0.0, 1.08, 2.4, 4.1, 5.4], "bonds_at_the_saddle": "C–H 1.59 Å", "log10_prefactor": 13.7}, {"step": "iPr-dad* → iPr-dad(g)", "rev-vdW-DF2": [2.68, 2.68, -7.9, -3.1, 0.3], "r²SCAN+rVV10": [3.12, 3.12, -12.6, -7.0, -3.0], "optB88-vdW": [2.63, 2.63, -7.4, -2.7, 0.6], "RPBE": [0.35, 0.35, 13.0, 13.1, 13.1], "log10_prefactor": 20.4}, {"step": "CH3CH(CH3)NCHCHNC(CH2)CH3* → CH3CH(CH3)NCHCNC(CH2)CH3* + H*", "rev-vdW-DF2": [0.28, 0.87, 6.7, 8.1, 9.1], "r²SCAN+rVV10": [0.37, 0.99, 5.3, 7.0, 8.2], "optB88-vdW": [0.2, 0.81, 7.2, 8.6, 9.5], "RPBE": [-0.32, 0.27, 13.0, 13.1, 13.1], "bonds_at_the_saddle": "C–H 1.50 Å", "log10_prefactor": 15.7}, {"step": "CH3CH(CH3)NCHCNC(CH2)CH3* → CH3CH(CH2)NCHCNC(CH2)CH3* + H*", "rev-vdW-DF2": [0.44, 0.84, 4.1, 5.4, 6.4], "r²SCAN+rVV10": [0.38, 0.79, 4.7, 5.9, 6.7], "optB88-vdW": [0.63, 1.06, 1.7, 3.4, 4.7], "RPBE": [1.05, 1.42, -2.1, 0.3, 2.0], "bonds_at_the_saddle": "C–H 1.64 Å", "log10_prefactor": 12.8}, {"step": "CH3CH(CH2)NCHCNC(CH2)CH3* → CH3C(CH2)NCCHN* + CH3CHCH2*", "rev-vdW-DF2": [-0.38, 1.19, 2.1, 4.3, 5.8], "r²SCAN+rVV10": [-0.41, 1.2, 2.1, 4.2, 5.8], "optB88-vdW": [-0.46, 1.1, 3.1, 5.1, 6.5], "RPBE": [-0.77, 1.05, 3.6, 5.5, 6.9], "bonds_at_the_saddle": "N–C 2.20 Å", "log10_prefactor": 14.8}, {"step": "CH3C(CH2)NCCHN* → CH2C(CH2)NCCHN* + H*", "rev-vdW-DF2": [0.24, 0.72, 6.0, 7.2, 8.0], "r²SCAN+rVV10": [0.22, 0.69, 6.4, 7.5, 8.2], "optB88-vdW": [0.3, 0.81, 5.1, 6.4, 7.3], "RPBE": [0.36, 0.86, 4.6, 6.0, 6.9], "bonds_at_the_saddle": "C–H 1.61 Å", "log10_prefactor": 13.5}, {"step": "CH2C(CH2)NCCHN* → CH2C(CH2)NC* + HCN*", "rev-vdW-DF2": [0.23, 1.15, 2.3, 4.4, 5.8], "r²SCAN+rVV10": [0.15, 1.18, 2.0, 4.1, 5.6], "optB88-vdW": [0.29, 1.23, 1.5, 3.7, 5.3], "RPBE": [0.19, 1.16, 2.2, 4.3, 5.8], "bonds_at_the_saddle": "C–C 1.93 Å", "log10_prefactor": 14.5}, {"step": "CH2C(CH2)NC* → CH2CCH2* + CN*", "rev-vdW-DF2": [0.07, 1.39, -0.2, 2.3, 4.0], "r²SCAN+rVV10": [-0.02, 1.46, -1.0, 1.6, 3.5], "optB88-vdW": [0.11, 1.32, 0.5, 2.9, 4.5], "RPBE": [0.05, 1.3, 0.7, 3.1, 4.7], "bonds_at_the_saddle": "N–C 2.20 Å", "log10_prefactor": 14.5}, {"step": "CH3CHCH2* → CH3CHCH2(g)", "rev-vdW-DF2": [1.38, 1.38, 3.0, 5.4, 7.0], "r²SCAN+rVV10": [1.55, 1.55, 1.2, 3.9, 5.8], "optB88-vdW": [1.37, 1.37, 3.1, 5.5, 7.1], "RPBE": [0.62, 0.62, 11.1, 12.1, 12.7], "log10_prefactor": 17.5}, {"step": "CH2CCH2* → CH2CCH2(g)", "rev-vdW-DF2": [1.75, 1.75, -0.7, 2.4, 4.6], "r²SCAN+rVV10": [1.97, 1.97, -3.0, 0.5, 2.9], "optB88-vdW": [1.63, 1.63, 0.6, 3.5, 5.5], "RPBE": [0.88, 0.88, 8.6, 10.1, 11.1], "log10_prefactor": 17.8}, {"step": "CN* + H* → HCN*", "rev-vdW-DF2": [0.21, 0.71, 5.7, 7.1, 8.0], "r²SCAN+rVV10": [0.29, 0.7, 5.9, 7.2, 8.1], "optB88-vdW": [0.2, 0.74, 5.4, 6.8, 7.8], "RPBE": [0.25, 0.76, 5.3, 6.7, 7.7], "bonds_at_the_saddle": "C–H 1.58 Å", "log10_prefactor": 13.3}, {"step": "HCN* → HCN(g)", "times": "2", "rev-vdW-DF2": [1.32, 1.32, 2.8, 5.1, 6.8], "r²SCAN+rVV10": [1.52, 1.52, 0.7, 3.4, 5.3], "optB88-vdW": [1.23, 1.23, 3.7, 5.9, 7.4], "RPBE": [0.69, 0.69, 9.5, 10.6, 11.5], "log10_prefactor": 16.7}, {"step": "2 H* → H2*", "times": "2", "rev-vdW-DF2": [-0.04, 0.4, 9.3, 10.1, 10.7], "r²SCAN+rVV10": [-0.05, 0.37, 9.7, 10.4, 10.9], "optB88-vdW": [-0.09, 0.4, 9.4, 10.2, 10.7], "RPBE": [-0.01, 0.47, 8.7, 9.6, 10.2], "bonds_at_the_saddle": "H–H 1.59 Å", "log10_prefactor": 13.7}, {"step": "H2* → H2(g)", "times": "2", "rev-vdW-DF2": [0.58, 0.58, 9.0, 9.9, 10.6], "r²SCAN+rVV10": [0.73, 0.73, 7.4, 8.6, 9.5], "optB88-vdW": [0.52, 0.52, 9.7, 10.5, 11.1], "RPBE": [0.37, 0.37, 11.2, 11.7, 12.1], "log10_prefactor": 15.0}, {"step": "Ni* → Ni(s)", "reaction_energy_eV": {"rev-vdW-DF2": -0.06, "r²SCAN+rVV10": -0.2, "optB88-vdW": -0.02, "RPBE": 0.08}}, {"step": "NiSi2(s) → NiSi(s) + Si*", "times": "2", "reaction_energy_eV": {"rev-vdW-DF2": -0.44, "r²SCAN+rVV10": -0.28, "optB88-vdW": -0.45, "RPBE": -0.49}}, {"step": "1/2 Ni(s) + Si* → 1/2 NiSi2(s)", "times": "2", "reaction_energy_eV": {"rev-vdW-DF2": -0.05, "r²SCAN+rVV10": -0.16, "optB88-vdW": -0.03, "RPBE": 0.04}}]}, {"dose": "SiH4", "sum": "2 NiSi(s) + 2 SiH4(g) → 2 NiSi2(s) + 4 H2(g)", "steps": [{"step": "SiH4(g) → SiH4*", "times": "2", "rev-vdW-DF2": [-1.7, 0.0, 5.2, 5.1, 5.1], "r²SCAN+rVV10": [-2.01, 0.0, 5.2, 5.1, 5.1], "optB88-vdW": [-1.55, 0.0, 5.2, 5.1, 5.1], "RPBE": [-1.1, 0.0, 5.2, 5.1, 5.1]}, {"step": "SiH4* → SiH3* + H*", "times": "2", "rev-vdW-DF2": [-0.44, 0.1, 12.1, 12.2, 12.3], "r²SCAN+rVV10": [-0.53, 0.15, 11.6, 11.8, 12.0], "optB88-vdW": [-0.3, 0.09, 12.2, 12.3, 12.4], "RPBE": [-0.38, 0.02, 13.0, 13.0, 13.0], "bonds_at_the_saddle": "Si–H 2.10 Å", "log10_prefactor": 13.1}, {"step": "SiH3* → SiH2* + H*", "times": "2", "rev-vdW-DF2": [0.37, 0.37, 9.9, 10.5, 11.0], "r²SCAN+rVV10": [0.43, 0.43, 9.4, 10.1, 10.7], "optB88-vdW": [0.39, 0.41, 9.6, 10.3, 10.8], "RPBE": [0.35, 0.37, 9.9, 10.5, 11.0], "bonds_at_the_saddle": "Si–H 2.37 Å", "log10_prefactor": 13.8}, {"step": "SiH2* → SiH* + H*", "times": "2", "rev-vdW-DF2": [0.03, 0.34, 10.3, 10.8, 11.2], "r²SCAN+rVV10": [0.02, 0.41, 9.5, 10.2, 10.7], "optB88-vdW": [0.06, 0.37, 9.9, 10.5, 10.9], "RPBE": [-0.06, 0.3, 10.6, 11.1, 11.5], "bonds_at_the_saddle": "Si–H 2.30 Å", "log10_prefactor": 13.8}, {"step": "SiH* → Si* + H*", "times": "2", "rev-vdW-DF2": [-0.02, 0.22, 11.4, 11.7, 12.0], "r²SCAN+rVV10": [0.17, 0.29, 10.7, 11.1, 11.5], "optB88-vdW": [0.01, 0.29, 10.7, 11.2, 11.5], "RPBE": [-0.05, 0.37, 9.9, 10.5, 10.9], "bonds_at_the_saddle": "Si–H 1.91 Å", "log10_prefactor": 13.7}, {"step": "NiSi(s) + Si* → NiSi2(s)", "times": "2", "reaction_energy_eV": {"rev-vdW-DF2": 0.44, "r²SCAN+rVV10": 0.28, "optB88-vdW": 0.45, "RPBE": 0.49}}, {"step": "2 H* → H2*", "times": "4", "values": "as above"}, {"step": "H2* → H2(g)", "times": "4", "values": "as above"}]}]}, "competing_reactions": {"fastest_steps_of_each_reactant_and_ligand": {"Ni(iPr-dad)2*": [{"step": "Ni(iPr-dad)2* → Ni(CH3CH(CH2)NCHCHNCH(CH3)CH3)(iPr-dad)* + H*", "values": "as above"}, {"step": "Ni(iPr-dad)2* → Ni(iPr-dad)* + iPr-dad*", "rev-vdW-DF2": [-2.4, 1.0, 1.7, 3.7, 5.0], "r²SCAN+rVV10": [-2.36, 1.15, 0.1, 2.4, 3.9], "optB88-vdW": [-2.04, 0.97, 2.0, 3.9, 5.2], "RPBE": [-1.59, 1.26, -1.1, 1.3, 3.0], "bonds_at_the_saddle": "Ni–N 2.58 Å", "log10_prefactor": 12.4}, {"step": "Ni(iPr-dad)2* → Ni(iPr-dad)2(g)", "rev-vdW-DF2": [2.17, 2.17, -3.0, 1.0, 3.8], "r²SCAN+rVV10": [2.9, 2.9, -10.8, -5.4, -1.7], "optB88-vdW": [2.31, 2.31, -4.5, -0.2, 2.7], "RPBE": [-0.31, 0.0, 13.0, 13.1, 13.1], "log10_prefactor": 20.1}], "SiH4*": [{"step": "SiH4* → SiH3* + H*", "values": "as above"}, {"step": "SiH4* → SiH4(g)", "rev-vdW-DF2": [1.7, 1.7, -2.0, 1.0, 3.2], "r²SCAN+rVV10": [2.01, 2.01, -5.3, -1.7, 0.8], "optB88-vdW": [1.55, 1.55, -0.4, 2.4, 4.3], "RPBE": [1.1, 1.1, 4.4, 6.3, 7.6], "log10_prefactor": 16.0}], "H2*": [{"step": "H2* → 2 H*", "rev-vdW-DF2": [0.04, 0.44, 9.3, 10.0, 10.5], "r²SCAN+rVV10": [0.05, 0.41, 9.6, 10.2, 10.7], "optB88-vdW": [0.09, 0.48, 8.9, 9.6, 10.2], "RPBE": [0.01, 0.48, 8.9, 9.7, 10.2], "bonds_at_the_saddle": "H–H 1.59 Å", "log10_prefactor": 13.9}, {"step": "H2* → H2(g)", "values": "as above"}], "iPr-dad*": [{"step": "iPr-dad* → CH3CH(CH2)NCHCHNCH(CH3)CH3* + H*", "rev-vdW-DF2": [0.76, 1.18, 0.9, 2.9, 4.3], "r²SCAN+rVV10": [0.81, 1.36, -1.0, 1.3, 2.9], "optB88-vdW": [0.74, 1.15, 1.2, 3.1, 4.5], "RPBE": [0.62, 1.18, 0.9, 2.9, 4.3], "bonds_at_the_saddle": "C–H 1.66 Å", "log10_prefactor": 13.2}, {"step": "iPr-dad* → iPr-dad(g)", "values": "as above"}]}, "the_precursor_alone": {"about": "One dose and purge of the precursor on the clean face at 400 °C, in rev-vdW-DF2's simulation.", "gases_given_off_less_taken_up_per_nm2": {"H2(g)": 11, "HCN(g)": 5.1, "Ni(iPr-dad)2(g)": -1.7, "CH3CHCH2(g)": 1.4, "CH2CCH2(g)": 1.3, "iPr-dad(g)": 0.88, "C2H2(g)": 0.14}, "left_on_each_nm2": {"C2*": 3.5, "Ni*": 0.1}, "one_of_its_routes": "12/7 Ni2Si(s) + Ni(iPr-dad)2(g) → 1/7 Ni31Si12(s) + 2 iPr-dad(g)", "steps": [{"step": "Ni(iPr-dad)2(g) → Ni(iPr-dad)2*", "values": "as above"}, {"step": "Ni(iPr-dad)2* → Ni(iPr-dad)* + iPr-dad*", "values": "as above"}, {"step": "Ni(iPr-dad)* → Ni* + iPr-dad*", "values": "as above"}, {"step": "iPr-dad* → iPr-dad(g)", "times": "2", "values": "as above"}, {"step": "Ni* → Ni(s)", "values": "as above"}, {"step": "31/7 Ni2Si(s) → 2/7 Ni31Si12(s) + Si*", "times": "0.3871", "reaction_energy_eV": {"rev-vdW-DF2": 0.79, "r²SCAN+rVV10": 0.94, "optB88-vdW": 0.69, "RPBE": 0.68}}, {"step": "Ni(s) + Si* → NiSi(s)", "reaction_energy_eV": {"rev-vdW-DF2": -0.54, "r²SCAN+rVV10": -0.59, "optB88-vdW": -0.5, "RPBE": -0.42}}, {"step": "31/19 NiSi(s) → 1/19 Ni31Si12(s) + Si*", "times": "0.6129", "reaction_energy_eV": {"rev-vdW-DF2": 0.09, "r²SCAN+rVV10": 0.13, "optB88-vdW": 0.09, "RPBE": -0.04}}]}, "by_thermodynamics": {"about": "Each reactant's most favourable overall reaction by itself or with the film, whatever its rate, among the calculated solids and this network's gases, by rev-vdW-DF2's free energy at 300 °C.", "Ni(iPr-dad)2": {"reaction": "15 Ni2Si(s) + Ni(iPr-dad)2(g) → Ni31Si12(s) + Si3N4(s) + 8 C(s) + 8 CH4(g)", "electronic energy, and free energy at 200, 300 and 400 °C with each gas at 1 bar, in eV": {"rev-vdW-DF2": [-9.31, -14.12, -14.98, -15.81], "r²SCAN+rVV10": [-10.13, -14.93, -15.79, -16.63], "optB88-vdW": [-10.22, -15.02, -15.88, -16.72], "RPBE": [-8.78, -13.59, -14.44, -15.28]}, "agreement": "The functionals agree on the sign at 300 °C, where they differ by up to 1.44 eV, or 9% of its mean size."}, "SiH4": {"reaction": "Ni2Si(s) + SiH4(g) → 2 NiSi(s) + 2 H2(g)", "electronic energy, and free energy at 200, 300 and 400 °C with each gas at 1 bar, in eV": {"rev-vdW-DF2": [-0.6, -1.09, -1.18, -1.27], "r²SCAN+rVV10": [-0.51, -1.0, -1.09, -1.19], "optB88-vdW": [-0.48, -0.97, -1.06, -1.16], "RPBE": [-0.32, -0.81, -0.9, -0.99]}, "agreement": "The functionals agree on the sign at 300 °C, where they differ by up to 0.28 eV, or 26% of its mean size."}, "H2": "none"}, "decomposition_in_the_gas": {"method": "Single points in Gaussian bases in our DFT code, on PBE0-D3(BJ) structures, for the single steps that a search with the learned potential OrbMol-v2 found likeliest. Saddles have transition-state theory's rates, and bonds that break without one a ceiling, from rejoining at every collision. The rates are for 10 Pa of the vapour in 100 Pa of N2, and are forward ones alone, so less is lost where the products rejoin. Surfaces, chains and routes of several steps aren't counted, and can be far faster. Against 5 measured rates of silanes' and aluminium alkyls' eliminations at high pressure, the rates were off by a mean factor of 18.1 in ωB97M-V, 19.8 in PBE0-D3(BJ) and 86.0 in r²SCAN-D4. As free-energy barriers, in ωB97M-V, 8 differences between them of over 0.2 eV (0.68 on average) were 29% off, and 100% had the right sign. So ωB97M-V missed our pass mark (tenfold, with differences under 50% off and 85% right in sign). No transition metal's rate was checked, nor the slowing at low pressure. These rates aren't in the simulation.", "Ni(iPr-dad)2": {"fastest_at_400_°C": "Ni(iPr-dad)2 → Ni(iPr-dad) + iPr-dad", "doubts": ["Some of these results are doubtful; see the notes after them."], "log10 of a ceiling on the calculated channels' forward rate per second at 200, 300 and 400 °C": {"ωB97M-V": [-4.8, -0.2, 3.0], "PBE0-D3(BJ)": [-4.6, -0.4, 2.6], "r²SCAN-D4": [-3.1, 0.8, 3.5], "ωB97M(2)": [-3.0, 1.3, 4.3]}, "notes_on_the_results": {"doubts": ["The fastest channel, Ni(iPr-dad)2 → Ni(iPr-dad) + iPr-dad, needs a change of spin, so its real rate may be lower by many powers of ten."]}}, "SiH4": {"fastest_at_400_°C": "SiH4 → SiH2 + H2", "doubts": ["This molecule is one of the check's. At 837 °C and high pressure, ωB97M-V's rate for single molecules is 7.4 times too slow."], "log10 of the calculated channels' forward rate per second at 200, 300 and 400 °C": {"ωB97M-V": [-13.9, -9.4, -6.3], "PBE0-D3(BJ)": [-14.8, -10.2, -6.9], "r²SCAN-D4": [-15.2, -10.5, -7.2], "ωB97M(2)": [-14.9, -10.2, -7.0], "CCSD(T)": [-14.4, -9.8, -6.7]}}, "H2": {"fastest_at_400_°C": "H2 → 2 H", "log10 of a ceiling on the calculated channels' forward rate per second at 200, 300 and 400 °C": {"ωB97M-V": [-39.8, -31.6, -25.8], "PBE0-D3(BJ)": [-38.0, -30.1, -24.5], "r²SCAN-D4": [-39.4, -31.3, -25.6], "ωB97M(2)": [-39.8, -31.6, -25.8], "CCSD(T)": [-40.2, -31.9, -26.1]}}}}, "simulated_growth": {"about": "Simulated every 25 °C. Growth is the metal's atoms a nm² in the last cycle, and counts from 0.15. It's unlimited, as in chemical vapour deposition, if it's over 30 or if a dose of the precursor by itself still deposits over a quarter as much after 200 to 1,900 s of it, on the shared steps, which lack any traps or routes that this cycle's add. That deposit may then still be changing, by tenfold or more. What one reactant deposits otherwise is named at about that share, and etching is a net loss of the metal. Such rates assume an endless supply of gas. Self-limited growth needn't be saturated, since the cycle may clear the residues that stop a reactant by itself. A window is where growth is self-limited, the metal's share of the deposit is within 9 at.% of the film's, the precursor doesn't go on depositing with its residues, and no foreign solid is named. One is named only if it's favoured at the end of every dose (in unlimited growth, of the precursor's), among the elements and the incomplete set of compounds, nearly all binary, that were calculated. The face also has to hold over one atom a nm² of each of its foreign elements, even if only in whole ligands, so a solid may be favoured within a window too. Of several, the one that gains most for each of its atoms is named, though another may be more stable. Wherever growth passed those tests as self-limited, up to five cycles were also run with the precursor's dose 100 times as long, and likewise with that of any co-reactant with Al or Zn. The precursor's part of a deposit is its metal, and that co-reactant's is all the rest. Unless that part was then under 4.5 atoms a nm², or under 7.5 times the usual growth, whole runs followed with the dose 10 and 100 times as long, and one that swings gives its mean. A rise from one length to the next is steep if each usual dose's length adds over 0.15 atoms a nm², and over a quarter of the usual growth. Growth doesn't count as self-limited where that part passes 45 atoms a nm² (80 for the precursor on a metal, with a co-reactant of Si or B, or with one of Al or Zn where the precursor alone deposits under 0.15) with or after a steep rise, even if it then levels off. Where the hundredfold dose gave under 45, but over 13.5 and over 22.5 times the usual growth, a dose 1,000 times as long was run too, which counts only if its own rise is steep. All those runs start from the clean face, which a longer dose can poison sooner, so a rise can be missed. The amounts are given up to 400 °C, and not for the further runs. All four functionals put every checked deposition from a halide, a carbonyl or RuO4 too far uphill, by about half of its enthalpy's mean size, so a lack of growth, or etching, may be false even where they agree.", "doubt": "Any metal from the precursor by itself grows at this compound face's rates, though it would soon cover the face, so such growth may be false. At 250 to 275 °C in optB88-vdW the deposit rises in step with the precursor's dose, though the precursor alone deposits almost nothing. That run has only the shared steps, and may crowd the precursor's own O, N or Si differently, so either result may be false. The precursor's carbon has no sink in the model's main runs, so any that stays shuts the face, and limits the growth by assumption. A lack of deposition by the precursor alone, or a window's upper end, is therefore no sign that it's stable. In the other limit, if its carbon can also become graphite with no barrier, which may be too easy, the precursor alone first goes on depositing at 225 °C in rev-vdW-DF2. Only bare C atoms and chains become graphite, so any other fragments can jam the face, and delay that by over 100 K. Growth counts as self-limited at 325 to 650 °C in r²SCAN+rVV10, though it's unlimited at a lower temperature. Only thresholds tell the two apart, so it may still rise in step with the dose. Near or below the simulated amounts of Si*, DFT's layers rebuild the face or react, so their saturation is unsure, and a real face may go on reacting.", "rev-vdW-DF2": {"outcomes": {"50 to 75 °C": "no growth of Ni2Si", "100 to 150 °C": "no growth of Ni2Si, with solid Si3N4 favoured", "175 to 200 °C": "self-limited growth, off the film's composition, with solid Si3N4 favoured", "225 °C": "self-limited growth, off the film's composition", "250 °C": "self-limited growth, off the film's composition; the precursor by itself deposits more if its residues can form Ni3C (which is unstable to its elements at 300 °C, and so stands for an impure film)", "275 to 650 °C": "self-limited growth, off the film's composition"}, "°C": [100, 150, 200, 250, 300, 350, 400], "Ni in a cycle": [0.011, 0.035, 0.94, 1.7, 4.8, 2.9, 1.7], "Si in a cycle": [0.021, 0.071, 1.9, 3.5, 9.7, 5.8, 3.4], "Ni from the precursor alone, with no sink for its carbon": [0, 0.0087, 0.014, 0.0081, 0, 0, 0], "the same if its residues can form solids": [0, 0.0087, 0.015, 0.81, 0, 0, 0], "Ni from the precursor alone, if its residues can form solids, and its carbon graphite, with no barrier": [0, 0.0087, 0.014, 1.5, 6.4, 20, 46], "atoms a nm² in a cycle with longer doses of Ni(iPr-dad)2": {"250 °C": {"times as long": [1, 10, 100], "Ni": [1.7, 6.0, 38], "Si": [3.5, 12, 77]}, "275 °C": {"times as long": [1, 10, 100], "Ni": [2.9, 17, 42], "Si": [5.8, 34, 84]}}, "still_changing_in_the_last_cycle": "100 to 125 °C", "C left in broken ligands by its first dose": [6.0, 10, 10, 5.5, 4.2, 8.7, 7.0], "at_150_°C_where_the_cycles_give_no_growth": {"left_on_each_nm2": {"Si*": 15, "CH2C(CH2)NC*": 2.0, "CH3CH(CH2)NCHCNC(CH2)CH2*": 0.27, "CH3CH(CH2)NCHCNCCH2*": 0.25}, "most_limiting_step": "CH2C(CH2)NC* → CH2CCH2* + CN*, in the dose and purge of H2. Its barrier on the bare face is 1.39 eV. Made ten times faster both ways, it raises the growth a few cycles later from 0.035 to 0.1, the most of 34 tried that pile up no residue. Over the last 20 of 200 more cycles the mean growth is 0.093 with that haste, and 0.035 without."}}, "r²SCAN+rVV10": {"outcomes": {"50 to 175 °C": "no growth of Ni2Si, with solid Si3N4 favoured", "200 to 250 °C": "self-limited growth, off the film's composition, with solid Si3N4 favoured", "275 °C": "unlimited growth, off the film's composition, with solid C favoured", "300 °C": "unlimited growth, off the film's composition, with solid C favoured; the precursor by itself deposits more if its residues can form Ni3C (which is unstable to its elements at 300 °C, and so stands for an impure film)", "325 to 650 °C": "self-limited growth, off the film's composition"}, "°C": [100, 150, 200, 250, 300, 350, 400], "Ni in a cycle": [0, 0, 0.22, 2.5, 3.1, 7.0, 6.5], "Si in a cycle": [0, 0.0073, 0.45, 5.0, 6.1, 14, 13], "Ni from the precursor alone, with no sink for its carbon": [0, 0, 0, 0.13, 2.1, 0, 0], "the same if its residues can form solids": [0, 0, 0, 0.13, 2.6, 0, 0], "Ni from the precursor alone, if its residues can form solids, and its carbon graphite, with no barrier": [0, 0, 0, 0.16, 3.5, 20, 230], "C left in broken ligands by its first dose": [5.9, 11, 13, 12, 7.6, 11, 15], "at_175_°C_where_the_cycles_give_no_growth": {"left_on_each_nm2": {"Si*": 16, "CH2C(CH2)NC*": 3.0, "CH2C(CH2)NCHC*": 0.12}, "most_limiting_step": "CH2C(CH2)NC* → CH2CCH2* + CN*, in the dose and purge of H2. Its barrier on the bare face is 1.46 eV. Made ten times faster both ways, it raises the growth a few cycles later from 0.017 to 0.1, the most of 41 tried that pile up no residue. Over the last 20 of 200 more cycles the mean growth is 0.12 with that haste, and 0.017 without."}}, "optB88-vdW": {"outcomes": {"50 to 75 °C": "no growth of Ni2Si", "100 to 125 °C": "no growth of Ni2Si, with solid Si3N4 favoured", "150 to 200 °C": "self-limited growth, off the film's composition, with solid Si3N4 favoured", "225 °C": "self-limited growth, off the film's composition", "250 °C": "growth, off the film's composition; the deposit rises steeply with a longer dose of Ni(iPr-dad)2, to several layers", "275 °C": "growth, off the film's composition; a dose converts or removes nearly all of the main solid within reach, so the amounts may depend on that assumed depth; the deposit rises steeply with a longer dose of Ni(iPr-dad)2, to several layers", "300 °C": "unlimited growth, off the film's composition, with solid C favoured; a dose converts or removes nearly all of the main solid within reach, so the amounts may depend on that assumed depth", "325 to 400 °C": "unlimited growth, off the film's composition, with solid C favoured", "425 °C": "unlimited growth, off the film's composition, with solid C favoured; the precursor by itself deposits more if its residues can form Ni3C (which is unstable to its elements at 300 °C, and so stands for an impure film)", "450 to 525 °C": "unlimited growth, off the film's composition, with solid C favoured; a dose converts or removes nearly all of the main solid within reach, so the amounts may depend on that assumed depth; the precursor by itself deposits more if its residues can form Ni3C (which is unstable to its elements at 300 °C, and so stands for an impure film)", "550 to 575 °C": "unlimited growth, off the film's composition, with solid C favoured; a dose converts or removes nearly all of the main solid within reach, so the amounts may depend on that assumed depth", "600 to 650 °C": "unlimited growth, off the film's composition, with solid C favoured; a dose converts or removes nearly all of the main solid within reach, so the amounts may depend on that assumed depth; the precursor by itself deposits more if its residues can form Ni3C (which is unstable to its elements at 300 °C, and so stands for an impure film)"}, "°C": [100, 150, 200, 250, 300, 350, 400], "Ni in a cycle": [0, 0.31, 1.9, 4.0, 44, 160, 250], "Si in a cycle": [0, 0.62, 3.9, 8.0, 88, 320, 510], "Ni from the precursor alone, with no sink for its carbon": [0.0063, 0, 0.29, 0, 0, 160, 250], "Ni from the precursor alone, if its residues can form solids, and its carbon graphite, with no barrier": [0.0063, 0, 0.21, 0, 0, 180, 350], "atoms a nm² in a cycle with longer doses of Ni(iPr-dad)2": {"225 °C": {"times as long": [1, 10, 100], "Ni": [2.1, 4.7, 29], "Si": [4.1, 9.4, 58]}, "250 °C": {"times as long": [1, 10, 100], "Ni": [4.0, 26, 210], "Si": [8.0, 52, 420]}, "275 °C": {"times as long": [1, 10, 100], "Ni": [14, 120, 990], "Si": [28, 230, 2000]}}, "still_changing_in_the_last_cycle": "75 °C", "C left in broken ligands by its first dose": [5.6, 11, 11, 8.3, 3.6, 2.5, 2.7], "at_125_°C_where_the_cycles_give_no_growth": {"left_on_each_nm2": {"Si*": 15, "CH2C(CH2)NC*": 1.8, "CN*": 0.52, "CH2C(CH2)NCCHN*": 0.41}, "most_limiting_step": "HCN* → HCN(g), in the dose and purge of H2. Its barrier on the bare face is 1.23 eV. Made ten times faster both ways, it raises the growth a few cycles later from 0.04 to 0.082, the most of 28 tried that pile up no residue. Over the last 20 of 200 more cycles the mean growth is 0.071 with that haste, and 0.04 without."}}, "RPBE": {"outcomes": {"50 to 650 °C": "no growth of Ni2Si"}, "°C": [100, 150, 200, 250, 300, 350, 400], "Ni in a cycle": [0, 0, 0, 0, 0, 0, 0], "Si in a cycle": [0, 0, 0, 0, 0, 0, 0], "Ni from the precursor alone, with no sink for its carbon": [0, 0, 0, 0, 0, 0, 0], "Ni from the precursor alone, if its residues can form solids, and its carbon graphite, with no barrier": [0, 0, 0, 0, 0, 0, 0], "C left in broken ligands by its first dose": [0, 0, 0, 0, 0, 0, 0], "at_400_°C_where_the_cycles_give_no_growth": {"left_on_each_nm2": {"Si*": 15}}}, "rev-vdW-DF2, if every adsorbate crowds every other": {"50 to 150 °C": "no growth of Ni2Si", "175 to 200 °C": "no growth of Ni2Si, with solid Si3N4 favoured", "225 to 325 °C": "no growth of Ni2Si", "350 °C": "no growth of Ni2Si; the precursor by itself deposits more if its residues can form Ni3C (which is unstable to its elements at 300 °C, and so stands for an impure film)", "375 to 500 °C": "no growth of Ni2Si", "525 to 600 °C": "no growth of Ni2Si; the precursor by itself deposits more if its residues can form Ni3C (which is unstable to its elements at 300 °C, and so stands for an impure film)", "625 to 650 °C": "no growth of Ni2Si"}}, "one_simulated_cycle": {"about": "Cycle 3 of rev-vdW-DF2's simulation at 300 °C, on each nm². Only the largest amounts are given.", "doses": [{"dose": "Ni(iPr-dad)2", "gases_given_off_less_taken_up": {"H2(g)": 19, "HCN(g)": 15, "CH3CHCH2(g)": 7.1, "CH2CCH2(g)": 6.9, "Ni(iPr-dad)2(g)": -4.8, "iPr-dad(g)": 2.0, "C2H2(g)": 0.035}, "left_after_its_purge": {"Si*": 14, "C2*": 2.0, "CN*": 0.2}, "change_in_solids": {"NiSi(s)": 7.9, "NiSi2(s)": -3.1}}, {"dose": "SiH4", "gases_given_off_less_taken_up": {"H2(g)": 18, "SiH4(g)": -9.7, "C2H4(g)": 0.78}, "left_after_its_purge": {"Si*": 16, "C2*": 1.2, "CN*": 0.2}, "change_in_solids": {"NiSi2(s)": 7.9, "NiSi(s)": -7.9}}, {"dose": "H2", "gases_given_off_less_taken_up": {"H2(g)": -2.6, "C2H4(g)": 1.2, "HCN(g)": 0.2}, "left_after_its_purge": {"Si*": 16}, "change_in_solids": {}}]}, "simulated_window_up_to_400_°C": {"rev-vdW-DF2": "none", "r²SCAN+rVV10": "none", "optB88-vdW": "none", "RPBE": "none", "agreement": "No functional has one.", "rev-vdW-DF2, if every adsorbate crowds every other": "none", "rev-vdW-DF2, if the steps whose tops weren't found have no barrier": "none", "self-limited growth, without the window's other conditions": {"rev-vdW-DF2": "175 to 400 °C", "r²SCAN+rVV10": "200 to 250 and 325 to 400 °C", "optB88-vdW": "150 to 225 °C", "RPBE": "none"}}}